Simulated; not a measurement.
{"formula": "ZrTiSbP", "space_group": "P-6m2", "property": "optical response and colour of a metal", "method": {"name": "r²SCAN", "program": "dft", "known_error": "In our tests on 21 metals, its reflectance near 633 nm missed the measured one by 4 percentage points in the median, but by 19 to 28 in copper, TiN and AuAl₂, and in an earlier test by 38 in VN."}, "notes": ["The spectrum is that of independent particles, without local fields or spin–orbit coupling. The free electrons' damping isn't calculated, but taken as 0.1 eV. The transitions between bands are smeared by 0.1 eV, and their lifetimes, which would smooth peaks and dips, are left out.", "A reflectance is a flat surface's at normal incidence, and the colour is that of its mirror reflection in daylight. They and ε are means over polarisations. The film is free-standing and has that mean ε, and the sunlight is AM1.5G. The sphere is far smaller than the wavelength, and a value for a range is a mean over photon energy. The dip is the lowest clear local minimum from 390 to 750 nm, and its place is only rough.", "The lowest plasmon is taken as the first energy at which ε₁ rises through zero with an ε₂ under 2, or under 5 if that zero is sharp. The strongest peak of energy loss can lie far higher. Over 8 eV ε₁ often grazes zero, so the plasmon can be many eV wide, and another zero could have counted. Its energy hasn't been tested against measurement."], "values": {"unscreened_plasma_energy_of_free_electrons_eV": 2.21, "least_unscreened_plasma_energy_over_polarisations_eV": 1.94, "polarisation_of_plasmon_and_onset": "across c", "lowest_plasmon_eV": 18.23, "interband_onset_eV": null, "reflectance_percent": {"450 nm": 48, "550 nm": 47, "633 nm": 47, "650 nm": 47}, "permittivity_at_633_nm": {"ε1": 5.8, "ε2": 17}, "dip_in_reflectance": {"wavelength_nm": 500, "reflectance_percent": 45}, "interband_ε2": {"0.5 eV": 57, "0.75 eV": 42, "1 eV": 34, "1.25 eV": 26, "1.5 eV": 21, "2 eV": 17, "3 eV": 19, "5 eV": 8.9}, "colour_CIELAB": {"L*": 74, "a*": 2, "b*": -1, "C*": 2}, "sunlight_absorbed_by_an_opaque_piece_percent": 48, "daylight_through_a_10_nm_film_percent": 27, "width_of_hyperbolic_range_eV": 0.0, "absorption_of_a_small_sphere_in_water_um2_per_um3": {"400 to 700 nm": 12, "700 to 1350 nm": 5.7}, "mean_interband_ε2_from_800_to_2500_nm": 34}, "structure": {"cell": {"a": 3.745, "c": 12.937}, "sites": [["Zr", "2g", 0, 0, 0.3455], ["Ti", "2h", "1/3", "2/3", 0.1418], ["Sb", "1a", 0, 0, 0], ["Sb", "1d", "1/3", "2/3", 0.5], ["P", "2i", "2/3", "1/3", 0.2346]], "relaxed_in": "r²SCAN", "starting_structure": "a calculated one from the Open Quantum Materials Database"}, "ground_state": {"method": "r²SCAN", "program": "dft", "energy_above_hull_meV_per_atom": 11, "magnetic_order": "none"}, "notes_on_the_results": {"notes": ["The free electrons' plasma energy is 2.21 eV (2.3 across c and 1.9 along c). The plasmon is given for light polarised across c, where the crystal conducts best. That polarisation's ε₁ first rises through zero at 0.60 eV, but with an ε₂ of 48 that is too damped to count as a plasmon. The lowest zero that is sharp, or has little loss, is the plasmon at 18.23 eV.", "Up to 8 eV, the mean ε₂ of the transitions between bands has a local peak of 20 at 2.9 eV. For light polarised across c, the ε₂ of the transitions between bands is already over 1 at 0.3 eV, the lowest energy that is looked at, so no onset is given. A clear window, in which it stays under 1 just above the plasmon, is looked for only where the plasmon lies under 5 eV.", "At 633 nm, depending on the polarisation, it reflects 44% across c and 53% along c, a contrast of 9 points.", "The absorption of a small sphere of it in water has no strong, clear peak between 0.5 and 5 eV, but rises to 52 μm² per μm³ by 5 eV. The sphere's plasmon needs ε₁ near −3.5 and a small ε₂.", "From 3.17 eV to 3.83 eV, ε₁ is negative for one polarisation and positive for another, and that is the widest of several such stretches. But to count as hyperbolic it has to be larger in size than ε₂ in both, and no such range is 0.05 eV wide. Within that stretch it comes nearest at 3.64 eV, where ε is −1.8 + 14i across c and 2.2 + 14i along c."]}, "run_times": {"this_property": ["r²SCAN single point with independent-particle optics (8 atoms, 576 k-points, 112 bands, k·p interpolation between the k-points): 85 s on 4 vCPUs (AMD EPYC)."]}}